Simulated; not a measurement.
{"formula": "TiO(SO4)", "space_group": "C2/c", "property": "large polarons", "method": {"name": "r²SCAN, by Fröhlich's model and Feynman's solution of it, from the band masses, the Born charges and the vibrations at Γ", "program": "dft", "known_error": "In our tests on six simple semiconductors and halides, the electrons' coupling lay within 20% of the value that follows from measurements in five (listed by Devreese, arXiv:cond-mat/0004497) and was half of it in CuCl (whose measured phonon we took from memory), and holes, edges of d or f bands and compounds of Pb, Bi or Po weren't tested."}, "notes": ["The remaining notes are on the crystal's structure and ground state.", "In a wide-gap oxide of Ti, V, Nb, Ta, Mo or W, the gap in r²SCAN is typically 0 to 15% below the measured edge of absorption, by our tests."], "caution": "Some of these results are doubtful; see the notes after them.", "values": {"electron_frohlich_coupling": null, "electron_polaron_binding_meV": null, "electron_polaron_mass_m_e": null, "hole_frohlich_coupling": null, "hole_polaron_binding_meV": null, "hole_polaron_mass_m_e": null, "mean_longitudinal_polar_phonon_meV": null}, "structure": {"cell": {"a": 5.145, "b": 13.783, "c": 9.489, "beta": 89.94}, "sites": [["Ti", "4c", 0.25, 0.25, 0], ["Ti", "4e", 0, 0.0887, 0.25], ["S", "8f", 0.2499, 0.3919, 0.4331], ["O", "8f", 0.0092, 0.3481, 0.0851], ["O", "8f", 0.0515, 0.1851, 0.5912], ["O", "8f", 0.201, 0.1709, 0.1566], ["O", "8f", 0.2219, 0.0313, 0.6698], ["O", "8f", 0.2268, 0.0699, 0.4216]], "relaxed_in": "r²SCAN", "starting_structure": "a calculated one from the Materials Project"}, "ground_state": {"method": "r²SCAN", "program": "dft", "energy_above_hull_meV_per_atom": 0, "magnetic_order": "none"}, "notes_on_the_results": {"notes": ["A vibration at Γ is too near zero to tell whether the crystal would distort. It lies at 39i cm⁻¹, and its kinetic energy is 78% Ti and 19% O. The model can't be solved with that vibration. ε∞, which doesn't depend on the vibrations, is 3.92."]}, "run_times": {"this_property": ["r²SCAN DFPT Γ-point phonons, permittivity and Born charges with their ground state (28 atoms, 45 k-points, further k-points of its own for the field's response): 1.8 min on 16 vCPUs (AMD EPYC).", "r²SCAN single point with band energies, 8 runs (28 atoms, 45 k-points): from 8 s (bands at 11 k-points) to 27 s (bands at 197 k-points) on 16 vCPUs, summing to 1.9 min.", "r²SCAN single point with band energies (28 atoms, 45 k-points, bands at 1 k-point): 13 s on 4 vCPUs (AMD EPYC).", "Together these used 59 vCPU-minutes."]}}